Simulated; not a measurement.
{"formula": "MgTa2O6", "space_group": "Pmn2_1", "property": "infrared spectrum", "method": {"name": "r²SCAN, from the harmonic vibrations at Γ and the Born charges", "program": "dft", "known_error": "In our tests of r²SCAN on 200 measured infrared and Raman lines of 41 crystals, half of the frequencies were within 1.6% and nine in ten within 7%, soft ones worst, but no intensity was compared with a measurement."}, "notes": ["By symmetry, the optical modes are 12A2, seen in Raman spectra alone; and 14A1 + 11B1 + 14B2, seen in both Raman and infrared spectra.", "Only a few kinds of bond are examined in naming a mode's motion, so it may also stretch others.", "The lines are at their harmonic, transverse frequencies. Stability away from Γ wasn't calculated. Intensities are areas, averaged over directions and for a mole of the formula as it's written. A relative one has the largest as 100, and is null where symmetry forbids the line. Brackets give the direction of the field that is absorbed. Only the main shares of the kinetic energy are given.", "The values leave out spin–orbit coupling.", "The remaining notes are on the crystal's structure and ground state.", "In a wide-gap oxide of Ti, V, Nb, Ta, Mo or W, the gap in r²SCAN is typically 0 to 15% below the measured edge of absorption, by our tests."], "structure": {"cell": {"a": 7.501, "b": 5.493, "c": 5.149}, "sites": [["Mg", "2a", 0, 0.1768, 0], ["Ta", "4b", 0.2475, 0.7387, 0.0233], ["O", "2a", 0, 0.2713, 0.3865], ["O", "2a", 0, 0.7882, 0.1299], ["O", "4b", 0.1827, 0.4356, 0.8545], ["O", "4b", 0.1919, 0.9777, 0.7609]], "relaxed_in": "r²SCAN", "starting_structure": "a calculated one from the Alexandria database"}, "values": {"infrared_active_lines": 39, "strongest_line_cm-1": 100, "its_intensity_km_per_mol": 2253, "total_intensity_km_per_mol": 15572, "highest_polar_longitudinal_frequency_cm-1": 939, "lines": [{"frequency_cm-1": 50, "symmetry": "A2", "relative_intensity": null, "raman_active": true, "kinetic_energy": "Ta 99%"}, {"frequency_cm-1": 73, "symmetry": "B1 (∥ a)", "relative_intensity": 3, "raman_active": true, "kinetic_energy": "Ta 93%"}, {"frequency_cm-1": 75, "symmetry": "A2", "relative_intensity": null, "raman_active": true, "kinetic_energy": "Ta 90%"}, {"frequency_cm-1": 100, "symmetry": "B1 (∥ a)", "relative_intensity": 100, "raman_active": true, "kinetic_energy": "Ta 51%, O 49%"}, {"frequency_cm-1": 140, "symmetry": "A1 (∥ c)", "relative_intensity": 0, "raman_active": true, "kinetic_energy": "O 40%, Ta 36%, Mg 25%"}, {"frequency_cm-1": 145, "symmetry": "B2 (∥ b)", "relative_intensity": 57, "raman_active": true, "kinetic_energy": "Ta 49%, O 44%"}, {"frequency_cm-1": 169, "symmetry": "A1 (∥ c)", "relative_intensity": 34, "raman_active": true, "kinetic_energy": "Ta 72%, O 25%"}, {"frequency_cm-1": 183, "symmetry": "A2", "relative_intensity": null, "raman_active": true, "kinetic_energy": "O 86%"}, {"frequency_cm-1": 185, "symmetry": "B2 (∥ b)", "relative_intensity": 60, "raman_active": true, "kinetic_energy": "O 51%, Ta 34%, Mg 15%"}, {"frequency_cm-1": 191, "symmetry": "A1 (∥ c)", "relative_intensity": 0, "raman_active": true, "kinetic_energy": "O 66%, Ta 26%"}, {"frequency_cm-1": 193, "symmetry": "B1 (∥ a)", "relative_intensity": 17, "raman_active": true, "kinetic_energy": "O 63%, Ta 21%, Mg 16%"}, {"frequency_cm-1": 196, "symmetry": "B2 (∥ b)", "relative_intensity": 0, "raman_active": true, "kinetic_energy": "Ta 69%, O 30%"}, {"frequency_cm-1": 218, "symmetry": "A2", "relative_intensity": null, "raman_active": true, "kinetic_energy": "Ta 72%, O 23%"}, {"frequency_cm-1": 243, "symmetry": "A2", "relative_intensity": null, "raman_active": true, "kinetic_energy": "O 91%"}, {"frequency_cm-1": 253, "symmetry": "B2 (∥ b)", "relative_intensity": 5, "raman_active": true, "kinetic_energy": "O 53%, Mg 36%"}, {"frequency_cm-1": 260, "symmetry": "B1 (∥ a)", "relative_intensity": 11, "raman_active": true, "kinetic_energy": "Mg 61%, O 35%", "motion": "stretches Mg–O"}, {"frequency_cm-1": 270, "symmetry": "A1 (∥ c)", "relative_intensity": 10, "raman_active": true, "kinetic_energy": "O 54%, Mg 43%", "motion": "stretches Mg–O"}, {"frequency_cm-1": 274, "symmetry": "B2 (∥ b)", "relative_intensity": 2, "raman_active": true, "kinetic_energy": "O 89%"}, {"frequency_cm-1": 275, "symmetry": "A1 (∥ c)", "relative_intensity": 17, "raman_active": true, "kinetic_energy": "O 72%, Ta 16%"}, {"frequency_cm-1": 285, "symmetry": "A2", "relative_intensity": null, "raman_active": true, "kinetic_energy": "Mg 70%, O 29%", "motion": "stretches Mg–O"}, {"frequency_cm-1": 291, "symmetry": "B2 (∥ b)", "relative_intensity": 23, "raman_active": true, "kinetic_energy": "Mg 58%, O 37%", "motion": "stretches Mg–O"}, {"frequency_cm-1": 294, "symmetry": "A1 (∥ c)", "relative_intensity": 1, "raman_active": true, "kinetic_energy": "Mg 48%, O 34%, Ta 18%", "motion": "stretches Mg–O"}, {"frequency_cm-1": 305, "symmetry": "B1 (∥ a)", "relative_intensity": 29, "raman_active": true, "kinetic_energy": "Ta 49%, O 42%"}, {"frequency_cm-1": 328, "symmetry": "A1 (∥ c)", "relative_intensity": 0, "raman_active": true, "kinetic_energy": "O 84%"}, {"frequency_cm-1": 331, "symmetry": "B2 (∥ b)", "relative_intensity": 9, "raman_active": true, "kinetic_energy": "Mg 52%, O 34%"}, {"frequency_cm-1": 334, "symmetry": "A2", "relative_intensity": null, "raman_active": true, "kinetic_energy": "O 80%, Ta 19%"}, {"frequency_cm-1": 340, "symmetry": "A1 (∥ c)", "relative_intensity": 20, "raman_active": true, "kinetic_energy": "O 83%"}, {"frequency_cm-1": 348, "symmetry": "B1 (∥ a)", "relative_intensity": 6, "raman_active": true, "kinetic_energy": "O 87%"}, {"frequency_cm-1": 380, "symmetry": "A1 (∥ c)", "relative_intensity": 34, "raman_active": true, "kinetic_energy": "O 63%, Mg 21%, Ta 16%"}, {"frequency_cm-1": 383, "symmetry": "A2", "relative_intensity": null, "raman_active": true, "kinetic_energy": "O 86%", "motion": "stretches Mg–O and Ta–O"}, {"frequency_cm-1": 400, "symmetry": "B2 (∥ b)", "relative_intensity": 14, "raman_active": true, "kinetic_energy": "O 88%", "motion": "stretches Mg–O"}, {"frequency_cm-1": 427, "symmetry": "A1 (∥ c)", "relative_intensity": 5, "raman_active": true, "kinetic_energy": "O 65%, Ta 21%"}, {"frequency_cm-1": 439, "symmetry": "B2 (∥ b)", "relative_intensity": 2, "raman_active": true, "kinetic_energy": "O 79%"}, {"frequency_cm-1": 449, "symmetry": "B2 (∥ b)", "relative_intensity": 1, "raman_active": true, "kinetic_energy": "O 90%"}, {"frequency_cm-1": 455, "symmetry": "A1 (∥ c)", "relative_intensity": 0, "raman_active": true, "kinetic_energy": "O 97%", "motion": "stretches Mg–O"}, {"frequency_cm-1": 457, "symmetry": "B1 (∥ a)", "relative_intensity": 11, "raman_active": true, "kinetic_energy": "O 99%"}, {"frequency_cm-1": 481, "symmetry": "B2 (∥ b)", "relative_intensity": 5, "raman_active": true, "kinetic_energy": "O 95%"}, {"frequency_cm-1": 494, "symmetry": "A1 (∥ c)", "relative_intensity": 2, "raman_active": true, "kinetic_energy": "O 99%"}, {"frequency_cm-1": 495, "symmetry": "A2", "relative_intensity": null, "raman_active": true, "kinetic_energy": "O 99%", "motion": "stretches Ta–O"}, {"frequency_cm-1": 524, "symmetry": "B1 (∥ a)", "relative_intensity": 31, "raman_active": true, "kinetic_energy": "O 99%", "motion": "stretches Ta–O"}, {"frequency_cm-1": 531, "symmetry": "B2 (∥ b)", "relative_intensity": 12, "raman_active": true, "kinetic_energy": "O 93%"}, {"frequency_cm-1": 557, "symmetry": "B1 (∥ a)", "relative_intensity": 21, "raman_active": true, "kinetic_energy": "O 99%", "motion": "stretches Ta–O"}, {"frequency_cm-1": 576, "symmetry": "B2 (∥ b)", "relative_intensity": 68, "raman_active": true, "kinetic_energy": "O 98%", "motion": "stretches Ta–O"}, {"frequency_cm-1": 599, "symmetry": "A2", "relative_intensity": null, "raman_active": true, "kinetic_energy": "O 99%", "motion": "stretches Ta–O"}, {"frequency_cm-1": 624, "symmetry": "A1 (∥ c)", "relative_intensity": 65, "raman_active": true, "kinetic_energy": "O 99%", "motion": "stretches Ta–O"}, {"frequency_cm-1": 638, "symmetry": "B1 (∥ a)", "relative_intensity": 9, "raman_active": true, "kinetic_energy": "O 100%", "motion": "stretches Ta–O"}, {"frequency_cm-1": 639, "symmetry": "A2", "relative_intensity": null, "raman_active": true, "kinetic_energy": "O 98%", "motion": "stretches Ta–O"}, {"frequency_cm-1": 658, "symmetry": "A1 (∥ c)", "relative_intensity": 6, "raman_active": true, "kinetic_energy": "O 98%", "motion": "stretches Ta–O"}, {"frequency_cm-1": 852, "symmetry": "A2", "relative_intensity": null, "raman_active": true, "kinetic_energy": "O 98%", "motion": "stretches Ta–O"}, {"frequency_cm-1": 907, "symmetry": "B2 (∥ b)", "relative_intensity": 0, "raman_active": true, "kinetic_energy": "O 100%", "motion": "stretches Ta–O"}, {"frequency_cm-1": 930, "symmetry": "B1 (∥ a)", "relative_intensity": 2, "raman_active": true, "kinetic_energy": "O 100%", "motion": "stretches Ta–O"}]}, "ground_state": {"method": "r²SCAN", "program": "dft", "energy_above_hull_meV_per_atom": 77, "magnetic_order": "none"}, "notes_on_the_results": {"notes": ["The Born charges, as means over directions and each element's atoms, are 2.19 for Mg, 7.58 for Ta and −2.89 for O. A line's dipole needn't follow from the mean Born charges, since their principal values run from −5.91 to −1.26 for O.", "The remaining notes are on the crystal's structure and ground state.", "The crystal lies 77 meV per atom above another structure of this formula, one built by analogy with a form of CdTa₂O₆, in space group Pbcn.", "Another structure of this formula, a measured one (COD 2002433) in space group P4_2/mnm, lies 71 meV per atom below the crystal."]}, "run_times": {"this_property": ["r²SCAN DFPT Γ-point phonons, permittivity and Born charges with their ground state (18 atoms, 54 k-points, further k-points of its own for the field's response): 1.7 min on 16 vCPUs (Intel Xeon).", "r²SCAN DFPT Γ-point phonons with their ground state (18 atoms, 180 k-points): 53 s on 16 vCPUs (AMD EPYC).", "Together these used 42 vCPU-minutes."]}}